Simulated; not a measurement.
{"formula": "K2BeF4", "space_group": "Pnma", "property": "effective masses", "method": {"name": "r²SCAN without spin–orbit coupling or phonons, as the bare bands' conductivity masses, averaged over each edge's carriers at 300 K", "program": "The DFT code and BoltzTraP2 26.3.1", "known_error": "We have no test on bands as narrow as its holes', whose masses depend strongly on the functional, and whose real carriers often hop as small polarons, while in our tests the electrons' masses of 12 semiconductors were 8% off HSE06's."}, "notes": ["A carrier's mass is the harmonic mean over directions.", "The distance to the next band is the least at one k-point, among the states within 0.1 eV of the edge.", "A density-of-states mass gives the effective density of states at 300 K, and can lie under the conductivity mass where a band isn't parabolic.", "The remaining notes are on the crystal's structure and ground state.", "The gap of a halide in r²SCAN is typically 25 to 35% too narrow, by our tests."], "caution": "The crystal's structure or ground state is in some doubt; see the notes after the results.", "values": {"electron_mass_mₑ": 0.57, "electron_masses_by_direction_mₑ": {"along b": 0.56, "along c": 0.56, "along a": 0.59}, "electron_density_of_states_mass_mₑ": 0.57, "effective_density_of_conduction_states_at_300_K_per_cm3": 1.1e+19, "conduction_bottom_at": "Γ", "distance_to_the_next_conduction_band_eV": 1.44, "hole_mass_mₑ": 15, "hole_masses_by_direction_mₑ": {"along a": 13, "along b": 13, "along c": 21}, "hole_density_of_states_mass_mₑ": 11, "effective_density_of_valence_states_at_300_K_per_cm3": 8.8e+20, "valence_top_at": "Γ", "distance_to_the_next_valence_band_eV": 0.0}, "structure": {"cell": {"a": 7.285, "b": 5.614, "c": 9.803}, "sites": [["K", "4c", 0.0143, 0.25, 0.1907], ["K", "4c", 0.3425, 0.25, 0.9076], ["Be", "4c", 0.2657, 0.25, 0.5799], ["F", "4c", 0.1919, 0.25, 0.4308], ["F", "4c", 0.4772, 0.25, 0.5856], ["F", "8d", 0.1893, 0.0252, 0.6517]], "relaxed_in": "r²SCAN", "starting_structure": "a calculated one from the Materials Project"}, "ground_state": {"method": "r²SCAN", "program": "dft", "energy_above_hull_meV_per_atom": 0, "magnetic_order": "none"}, "notes_on_the_results": {"notes": ["The remaining notes are on the crystal's structure and ground state.", "The crystal's relaxation began in space group Pna2_1 with 28 atoms in the primitive cell, and ended within 0.03 Å of the higher symmetry of space group Pnma.", "Learned potentials relaxed some other structures of this formula and put them higher, and DFT didn't calculate them, so one may still be lower."]}, "run_times": {"this_property": ["r²SCAN single point with band energies, 5 runs (28 atoms, 24 k-points): from 16 s (bands at 30 k-points) to 63 s (bands at 320 k-points) on 16 vCPUs (AMD EPYC), summing to 3.0 min.", "BoltzTraP2, band interpolation and Boltzmann transport (28 atoms, 17 bands, 197 irreducible k-points): 5 s on 4 vCPUs (AMD EPYC).", "Together these used 49 vCPU-minutes."]}}